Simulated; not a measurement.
{"formula": "NaTlMnCl4", "space_group": "P2_1/m", "property": "electric field gradients and quadrupole couplings", "method": {"name": "r²SCAN+U+rVV10 (U = 1.7 eV on Mn)", "program": "dft", "known_error": "In our tests on 74 crystals, none a known magnet or with a U, 83 quadrupole couplings lay typically 10% from the measured ones, but small ones can be far off, and in four salts with nearly degenerate d orbitals Fe's Mössbauer splittings were mostly 1.6 to 3 times too large."}, "notes": ["The gradients are for atoms at rest. Vzz is the tensor's principal value of largest size. A coupling is the size of eQVzz/h, for the isotope's tabulated quadrupole moment Q (Stone, IAEA, INDC(NDS)-0833, 2021). A site's number counts its element's sites in the structure's order.", "Spin–orbit coupling is left out, which can move the gradients at and beside Tl. In our tests it moved some heavy elements' by next to nothing, and Bi's in Bi₂Se₃ by over half.", "We haven't compared a gradient at Tl with measurement, so the known error doesn't cover it.", "The gradients are those of the magnetic state, whose order, uneven filling of the orbitals or slight distortion can give a site a gradient or an asymmetry that the structure's symmetry forbids. Where it makes a site's atoms differ, the largest is given. An NQR line leaves out the hyperfine field of that order, which would split it.", "The remaining notes are on the crystal's structure and ground state.", "In our tests on five chlorides and bromides, the gap in r²SCAN with a U was up to 1.5 eV too narrow.", "With spin–orbit coupling a gap in r²SCAN+U+rVV10 is usually too narrow, so it needn't be nearer the real one than the gap without.", "r²SCAN+U+rVV10 can choose the wrong magnetic order, or give one to a crystal that really has none."], "caution": "Some of these results are doubtful; see the notes after them.", "values": {"sites": {"Na": {"Vzz_1e21_V_per_m2": -0.53, "asymmetry": 0.43, "isotope": "23Na", "quadrupole_coupling_size_MHz": 1.34, "highest_NQR_line_MHz": 0.69}, "Tl": {"Vzz_1e21_V_per_m2": -7.49, "asymmetry": 0.47}, "Mn": {"Vzz_1e21_V_per_m2": -1.85, "asymmetry": 0.98, "isotope": "55Mn", "quadrupole_coupling_size_MHz": 14.8, "highest_NQR_line_MHz": 3.93}, "Cl1": {"Vzz_1e21_V_per_m2": 7.76, "asymmetry": 0.13, "Vzz_axis": "towards a neighbouring Mn", "isotope": "35Cl", "quadrupole_coupling_size_MHz": 15.3, "highest_NQR_line_MHz": 7.68}, "Cl2": {"Vzz_1e21_V_per_m2": 6.95, "asymmetry": 0.04, "Vzz_axis": "towards a neighbouring Mn", "isotope": "35Cl", "quadrupole_coupling_size_MHz": 13.7, "highest_NQR_line_MHz": 6.86}, "Cl3": {"Vzz_1e21_V_per_m2": 4.0, "asymmetry": 0.35, "Vzz_axis": "towards a neighbouring Mn", "isotope": "35Cl", "quadrupole_coupling_size_MHz": 7.91, "highest_NQR_line_MHz": 4.03}}}, "structure": {"cell": {"a": 6.756, "b": 6.897, "c": 8.466, "beta": 107.4}, "sites": [["Na", "2e", 0.2168, 0.25, 0.0571], ["Tl", "2e", 0.236, 0.25, 0.5539], ["Mn", "2e", 0.7626, 0.25, 0.174], ["Cl", "2e", 0.5289, 0.25, 0.9068], ["Cl", "2e", 0.574, 0.25, 0.3661], ["Cl", "4f", -0.0071, 0.4942, 0.7813]], "relaxed_in": "r²SCAN+U+rVV10 (U = 1.7 eV on Mn)", "starting_structure": "a calculated one from the Alexandria database"}, "ground_state": {"method": "r²SCAN+U+rVV10", "program": "dft", "energy_above_hull_meV_per_atom": 85, "magnetic_order": "antiferromagnetic"}, "notes_on_the_results": {"notes": ["By Löwdin's projections, Cl1's p orbital along the axis of Vzz holds 1.78 electrons, and the two across it 1.93 each on average; Cl2's p orbital along the axis of Vzz holds 1.79 electrons, and the two across it 1.91 each on average; Cl3's p orbital along the axis of Vzz holds 1.84 electrons, and the two across it 1.88 each on average. These counts move charge from anions to cations, so they compare only between sites with like neighbours, and to about 0.03 electron. In our tests an imbalance of under 0.2 electron followed the gradient poorly.", "Where the asymmetry is near 1, Vzz's sign and axis say little."]}, "run_times": {"this_property": ["r²SCAN+U+rVV10 single point with electric field gradients (14 atoms, 120 k-points, spin-polarised): 70 s on 16 vCPUs (Intel Xeon).", "r²SCAN+U+rVV10 single point (14 atoms, 120 k-points, spin-polarised): 29 s on 16 vCPUs (AMD EPYC).", "Together these used 26 vCPU-minutes."]}}